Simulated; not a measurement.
{"formula": "BaRu2O8", "space_group": "C2/m", "property": "magnetic ground state among collinear orders", "method": {"name": "r²SCAN", "program": "dft", "known_error": "On oxides and halides that come out as metals without a U in our tests, it told rightly whether a magnet has a net moment or is an antiferromagnet in 25 of 44, and gave moments to 32 of 38 that have no magnetic order."}, "notes": ["The moments are spins alone, and a site's is that within a sphere whose radius is about 0.4 of its atom's shortest bond. That holds only a third to three quarters of a 4d or 5d ion's spin.", "A label such as O1 counts that element's sites, in the structure's order.", "The polarisation is averaged over about 0.1 eV.", "Without a U, r²SCAN can turn an insulating oxide or halide with moments into a metal.", "r²SCAN can give a metal moments that are too large, or that the real one lacks, and can choose the wrong order."], "caution": "Some of these results are doubtful; see the notes after them.", "values": {"magnetic_order": "ferromagnetic", "kind_of_order_is_decided_in_this_method": false, "net_moment_μB_per_formula_unit": 2.0, "magnetisation_T": 0.13, "site_moments_μB": {"Ru": 0.39, "O1": 0.07, "O2": 0.08, "O3": 0.09}, "spin_polarisation_at_fermi_level_percent": 100, "whole_band_gap_of_the_insulating_spin_eV": 2.69, "list_of_orders": [{"order": "parallel spins", "energy_meV_per_magnetic_atom": 0}, {"order": "spins opposed in none of the Ru–Ru pairs at 4.02 Å, all at 4.35 Å and none at 4.72 Å", "energy_meV_per_magnetic_atom": 3.7}, {"order": "spins opposed in none of the Ru–Ru pairs at 4.02 Å, all at 4.35 Å and all at 4.72 Å", "energy_meV_per_magnetic_atom": 8.6}, {"order": "spins opposed in all of the Ru–Ru pairs at 4.02 Å, all at 4.35 Å and none at 4.72 Å", "energy_meV_per_magnetic_atom": 9.8}]}, "structure": {"cell": {"a": 10.804, "b": 5.318, "c": 6.738, "beta": 111.57}, "sites": [["Ba", "2a", 0, 0, 0], ["Ru", "4i", 0.2116, 0, 0.694], ["O", "4i", 0.1668, 0, 0.4192], ["O", "4i", 0.3829, 0, 0.8185], ["O", "8j", 0.1443, 0.2507, 0.7803]], "relaxed_in": "r²SCAN", "starting_structure": "a calculated one from the Alexandria database"}, "ground_state": {"method": "r²SCAN", "program": "dft", "energy_above_hull_meV_per_atom": 100}, "notes_on_the_results": {"notes": ["By their coarse meshes of k-points, the list's energies can be several meV off.", "The magnetic order is undecided, since the lowest states are too close to rank with confidence. One of them has opposed spins and no net moment, and the values are for another.", "This is the lowest state found from 13 collinear starts. The list's distances and energies, per Ru, are from rougher runs with fewer k-points, on the structure relaxed from parallel spins. With the full k-points, and relaxed only where that promised a gain, the best other state lies 3.6 meV per Ru higher. The list leaves out further states, from +13.2 up.", "It is a half-metal, with its gap in the minority spin.", "The ground state leaves out spin–orbit coupling, which is strong on Ru, and can change or remove the moments, and with them the order and any gap."]}}